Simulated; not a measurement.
{"formula": "MoCrB", "space_group": "Pmma", "property": "orbital make-up of the electronic states", "method": {"name": "r²SCAN, with Löwdin's projections of the states", "program": "our DFT code", "known_error": "In our tests on 61 crystals, our DFT code and VASP agreed within 0.05 eV on a centre and 1 point on a share nine times in ten, but another choice of orbitals often changes a share by 10 to 60% of itself, and typically moves a centre by 0.1 eV, or by 0.3 for an early metal's d and 0.7 for a metal's p."}, "notes": ["Our DFT code projects the states on free atoms' orbitals, made orthogonal by Löwdin's method, and our own script averages over energy, so counts and shares are approximate.", "A shell's centre is the mean energy of the middle 80% of its filled states, over all its element's atoms, and its marks are the means around their 10% and 90% points. Its count includes its share of the bonds, so a formally empty shell has one too.", "Energies are from the Fermi level, and states are counted down to −17 eV. A shell may have gaps between its marks, so its centre is a mean and needn't be a level. Weight in a distant band can pull a mark far out, and the centre too.", "Densities of states are of both spins, and are converged to about 5%, except beside narrow peaks and in dips. Those at the Fermi level are averaged over about 0.1 eV, so beside a steep edge they take in its tail.", "The rest of the states lies in shells that aren't named, such as most elements' outer s, or in no orbital, as between the atoms. Most metals' empty p shells aren't projected on, so their neighbours' counts and shares take in part of that weight.", "The remaining notes are on the crystal's structure and ground state.", "r²SCAN puts the magnetic metals Cr, Fe and Co too low in energy beside many of their compounds, so one that has been made can seem unstable, most of all where that element is among its competing phases.", "r²SCAN can give a metal moments that are too large, or that the real one lacks, and can choose the wrong order."], "values": {"filled_shells": {"Mo 4d": {"electrons_per_atom": 5.1, "centre_eV": -3.44, "lower_mark_eV": -6.7, "upper_mark_eV": -1.2}, "Cr 3d": {"electrons_per_atom": 5.1, "centre_eV": -2.34, "lower_mark_eV": -5.2, "upper_mark_eV": -0.5}, "B 2p": {"electrons_per_atom": 2.5, "centre_eV": -4.29, "lower_mark_eV": -7.0, "upper_mark_eV": -2.0}}, "states_at_the_fermi_level_per_eV_per_atom": 0.44, "mean_states_per_eV_per_atom_in_ranges_from_the_fermi_level": {"−1.5 to 0 eV": 0.58, "−0.3 to 0 eV": 0.45, "0 to 0.3 eV": 0.44, "0 to 1.5 eV": 0.76}, "shares_at_the_fermi_level_percent": {"Cr 3d": 65, "Mo 4d": 26, "B 2p": 5, "the rest": 3}, "states_at_the_fermi_level_per_eV_per_atom_of_its_element": {"Mo 4d": 0.35, "Cr 3d": 0.86, "B 2p": 0.069}}, "structure": {"cell": {"a": 10.363, "b": 3.057, "c": 6.08}, "sites": [["Mo", "2e", 0.25, 0, 0.149], ["Mo", "4i", 0.0481, 0, 0.7685], ["Cr", "2f", 0.25, 0.5, 0.8013], ["Cr", "4j", 0.1223, 0.5, 0.4295], ["B", "2e", 0.25, 0, 0.5545], ["B", "4j", 0.0877, 0.5, 0.0535]], "relaxed_in": "r²SCAN", "starting_structure": "a calculated one from the Alexandria database"}, "ground_state": {"method": "r²SCAN", "program": "our DFT code", "energy_above_hull_meV_per_atom": 59, "magnetic_order": "ferromagnetic"}, "notes_on_the_results": {"notes": ["Within 1.5 eV of the Fermi level the density of states, per eV and atom and averaged over about 0.1 eV, is highest (1.16) at +1.30 eV. Within 1.5 eV of the Fermi level it is lowest (0.40) at +0.10 eV.", "The remaining notes are on the crystal's structure and ground state.", "Another structure of this formula, one from OQMD in space group Pnma, lies 23 meV per atom below the crystal."]}, "run_times": {"this_property": ["Our DFT code, r²SCAN single point with density of states (18 atoms, 288 k-points, 1,617-point k-mesh for the density of states, spin-polarised): 2.6 min on 16 vCPUs (Intel Xeon)."]}}